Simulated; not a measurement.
{"formula": "TaPtAl", "space_group": "F-43m", "property": "dielectric response", "method": {"name": "r²SCAN perturbation theory, at 0 K", "program": "dft"}, "notes": ["In our tests on crystals that have gaps under 1.5 eV and no Pb or Bi, the electronic permittivity was up to 40% off.", "The indices and the reflectance, at normal incidence, hold well below the gap and above the vibrations, and the polarisability is by Clausius and Mossotti's relation.", "The listed frequencies are harmonic, at Γ and transverse, with each degenerate set given once. Stability away from Γ wasn't calculated.", "The static permittivity is for a cell that keeps its shape, so it leaves out any part from a piezoelectric strain.", "The values leave out spin–orbit coupling.", "The remaining notes are on the crystal's structure and ground state.", "In an intermetallic compound, boride, carbide or silicide of a transition metal, the gap in r²SCAN can be too wide as well as too narrow.", "With spin–orbit coupling a gap in r²SCAN is usually too narrow, so it needn't be nearer the real one than the gap without."], "caution": "Some of these results are doubtful; see the notes after them.", "structure": {"cell": {"a": 6.035}, "sites": [["Ta", "4a", 0, 0, 0], ["Pt", "4c", 0.25, 0.25, 0.25], ["Al", "4b", 0.5, 0.5, 0.5]], "relaxed_in": "r²SCAN", "starting_structure": "a calculated one from the Alexandria database"}, "values": {"static_permittivity": 25.9, "electronic_permittivity": 19.6, "ionic_permittivity": 6.24, "refractive_index": 4.43, "principal_refractive_indices": [4.432, 4.432, 4.432], "birefringence": 0.0, "reflectance_below_the_gap": 0.399, "electronic_polarisability_Å3_per_formula_unit": 11.3, "static_permittivity_tensor": [[25.9, 0, 0], [0, 25.9, 0], [0, 0, 25.9]], "electronic_permittivity_tensor": [[19.6, 0, 0], [0, 19.6, 0], [0, 0, 19.6]], "born_charges_e": [{"site": "Ta", "mean": 4.09}, {"site": "Pt", "mean": -5.14}, {"site": "Al", "mean": 1.05}], "infrared_active_frequencies_cm-1": [182, 290], "permittivity_that_each_adds": [5.57, 0.67], "other_optical_frequencies_cm-1": [], "highest_polar_longitudinal_frequency_cm-1": 296}, "ground_state": {"method": "r²SCAN", "program": "dft", "energy_above_hull_meV_per_atom": 26, "magnetic_order": "none"}, "notes_on_the_results": {"notes": ["The k-mesh may be coarse for the vibrations. It wasn't refined further, since a small error in their forces would change the static permittivity by under 4%.", "The least direct gap is only 0.82 eV in r²SCAN, whose gaps are usually too narrow, so the electronic permittivity and the figures that grow with it may be too large. In our tests r²SCAN's ε∞ was 7% above measurement in GaAs, but 29% in Cu₂O, whose band edge has d states.", "Of the 6.24 that the ions add to the mean permittivity, 5.57 comes from the vibration at 182 cm⁻¹ (kinetic energy 54% Ta and 45% Pt) and 0.67 from that at 290 cm⁻¹ (93% Al). The polar vibrations' mean frequency, weighted by what each adds and taken over inverse squares, is 188 cm⁻¹.", "The lowest optical vibration's kinetic energy is 54% Ta and 45% Pt, and the highest one's 93% Al."], "on_the_method": {"known_error": "In our tests against measurements, in r²SCAN, electronic permittivities over 5, in transition metals' compounds, were typically 16% too high (12 crystals), and static ones from 20 to 40 were 16% off (20, mostly measured at room temperature)."}}, "run_times": {"this_property": ["r²SCAN DFPT Γ-point phonons, permittivity and Born charges with their ground state (3 atoms, 432 k-points, 19×19×19 k-mesh for the density and further k-points of its own for the field's response): 1.9 min on 4 vCPUs (AMD EPYC)."]}}